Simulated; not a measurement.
{"formula": "BaTiV2O8", "space_group": "P-3m1", "property": "band gap", "method": {"name": "HSE06, without phonons or spin–orbit coupling, but for the values that name the coupling", "program": "dft", "known_error": "In our tests on 25 oxides of early transition metals to which it gave 2 to 4 eV, HSE06 missed the measured gap, mostly an edge of absorption, by 0.4 eV on average, and was usually too wide."}, "structure": {"cell": {"a": 5.505, "c": 7.115}, "sites": [["Ba", "1a", 0, 0, 0], ["Ti", "1b", 0, 0, 0.5], ["V", "2d", "1/3", "2/3", 0.2603], ["O", "2d", "1/3", "2/3", 0.029], ["O", "6i", 0.1607, 0.8393, 0.3331]], "relaxed_in": "r²SCAN", "starting_structure": "a calculated one, made by putting other elements into a structure from the Materials Project or the Crystallography Open Database and relaxing it with the learned potential PET-OMat"}, "values": {"band_gap_eV": 3.76, "gap_type": "direct", "valence_top_at": "Γ", "conduction_bottom_at": "Γ", "least_direct_gap_eV": 3.76, "band_gap_with_spin_orbit_eV": 3.75}, "ground_state": {"method": "r²SCAN", "program": "dft", "energy_above_hull_meV_per_atom": 0, "band_gap_eV": 2.67, "magnetic_order": "none"}, "notes_on_the_results": {"notes": ["The gap with spin–orbit coupling is HSE06's, less the 0.01 eV that the coupling takes from the gap in r²SCAN on this structure."]}, "run_times": {"this_property": ["HSE06 single point with band energies (12 atoms, 4×4×4 k-mesh, bands at 1 k-point): 17 s on 16 vCPUs (Intel Xeon).", "r²SCAN+SOC single point with band energies (12 atoms, 4×4×4 k-mesh, with a search for the band edges over many further k-points): 8 s on 16 vCPUs (AMD EPYC).", "Together these used 6.7 vCPU-minutes.", "Of these, the runs added for a study of the band edges with spin–orbit coupling (methods run: r²SCAN+SOC) used 2.1 vCPU-minutes.", "A calculation may also rest on runs that weren't added for it."]}}